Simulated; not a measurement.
{"formula": "Sc4NiIr2Zn", "space_group": "R-3m", "property": "Bader charges", "method": {"name": "r²SCAN, with Bader's analysis of the density", "program": "our DFT code", "known_error": "In our tests on over 100 crystals, our DFT code's and VASP's mean charges of an element differed by 0.01 e in the median, and by about 0.3 e at most, in perchlorates, where our DFT code's match a calculation with all the electrons."}, "notes": ["A Bader charge is not an oxidation state: in a salt it's usually smaller, and in an alloy it also counts how the atoms share the space.", "Our own script averages the atoms' charges, and gives any maximum of the density on a bond between two like atoms of a non-metal or metalloid to those atoms.", "Electrons between the atoms, as in an electride, count as an atom's unless the density has a maximum there.", "The values leave out spin–orbit coupling."], "structure": {"cell": {"a": 4.558, "c": 22.341}, "sites": [["Sc", "6c", 0, 0, 0.1223], ["Sc", "6c", 0, 0, 0.3726], ["Ni", "3a", 0, 0, 0], ["Ir", "6c", 0, 0, 0.2494], ["Zn", "3b", 0, 0, 0.5]], "relaxed_in": "r²SCAN", "starting_structure": "a calculated one from the Alexandria database"}, "values": {"mean_charges_e": {"Sc": 1.57, "Ni": -1.01, "Ir": -2.33, "Zn": -0.61}, "mean_basin_volumes_Å3": {"Sc": 10.3, "Ni": 18.2, "Ir": 28.3, "Zn": 17.9}}, "ground_state": {"method": "r²SCAN", "program": "our DFT code", "energy_above_hull_meV_per_atom": 5, "magnetic_order": "none"}, "run_times": {"this_property": ["Our DFT code, r²SCAN single point with Bader charges (8 atoms, 864 k-points): 32 s on 4 vCPUs (AMD EPYC)."]}}